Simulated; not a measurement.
{"formula": "Cs3TlMg2Br8", "space_group": "P-3m1", "property": "effective masses", "method": {"name": "r²SCAN+rVV10 without spin–orbit coupling or phonons, as the bare bands' conductivity masses, averaged over each edge's carriers at 300 K", "program": "The DFT code and BoltzTraP2 26.3.1"}, "notes": ["A carrier's mass is the harmonic mean over directions.", "The distance to the next band is the least at one k-point, among the states within 0.1 eV of the edge.", "Spin–orbit coupling on its heavy atoms can change the masses markedly.", "Coordinates of k are in the reciprocal axes of the conventional cell.", "The remaining notes are on the crystal's structure and ground state.", "Without spin–orbit coupling, the gap in r²SCAN+rVV10 of a halide of Tl or Pb is typically about 10% too narrow.", "With spin–orbit coupling a gap in r²SCAN+rVV10 is usually too narrow, so it needn't be nearer the real one than the gap without."], "caution": "Some of these results are doubtful; see the notes after them.", "structure": {"cell": {"a": 7.869, "c": 10.238}, "sites": [["Cs", "1a", 0, 0, 0], ["Cs", "2d", "1/3", "2/3", 0.3882], ["Tl", "1b", 0, 0, 0.5], ["Mg", "2d", "1/3", "2/3", 0.815], ["Br", "2d", "1/3", "2/3", 0.0522], ["Br", "6i", 0.1694, 0.8306, 0.7072]], "relaxed_in": "r²SCAN+rVV10", "starting_structure": "a calculated one from the Alexandria database"}, "values": {"electron_mass_mₑ": 1.8, "electron_masses_by_direction_mₑ": {"in the ab plane": 1.5, "along c": 3.5}, "electron_density_of_states_mass_mₑ": 6.2, "effective_density_of_conduction_states_at_300_K_per_cm3": 3.9e+20, "conduction_bottom_at": "near k = (0.3, 0, 0.13)", "distance_to_the_next_conduction_band_eV": 0.1, "hole_mass_mₑ": 3.3, "hole_masses_by_direction_mₑ": {"in the ab plane": 2.8, "along c": 5.0}, "hole_density_of_states_mass_mₑ": 4.8, "effective_density_of_valence_states_at_300_K_per_cm3": 2.6e+20, "valence_top_at": "K", "distance_to_the_next_valence_band_eV": 0.43}, "ground_state": {"method": "r²SCAN+rVV10", "program": "dft", "energy_above_hull_meV_per_atom": 78, "magnetic_order": "none"}, "notes_on_the_results": {"notes": ["HSE06 puts the conduction bottom at A, so the electrons' masses may differ from these."], "on_the_method": {"known_error": "We have no test on bands as narrow as its holes', whose masses depend strongly on the functional, and whose real carriers often hop as small polarons."}}, "run_times": {"this_property": ["r²SCAN+rVV10 single point with band energies, 5 runs (14 atoms, 18 k-points): from 10 s (bands at 19 k-points) to 36 s (bands at 320 k-points) on 16 vCPUs (Intel Xeon), summing to 1.8 min.", "r²SCAN+rVV10 single point with band energies, 2 runs (14 atoms, 18 k-points): 12 s (bands at 1 k-point) and 25 s (bands at 15 k-points) on 4 vCPUs (Intel Xeon).", "BoltzTraP2, band interpolation and Boltzmann transport (14 atoms, 5 bands, 366 irreducible k-points): 9 s on 4 vCPUs (Intel Xeon).", "Together these used 31 vCPU-minutes."]}}